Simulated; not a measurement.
{"formula": "Rb2O2H2SeCl4", "space_group": "Cmc2_1", "property": "band gap under pressure", "method": {"name": "r²SCAN, from cells of slightly less and more volume with the shape and atoms relaxed, at 0 K", "program": "dft", "known_error": "In our tests of r²SCAN on nine mostly stiff crystals without moments, the gap's dE/d ln V was on average 1.0 eV from the measured one and its dE/dP 7 meV per GPa, though a soft crystal's error per GPa can be many times that."}, "notes": ["The remaining notes are on the crystal's structure and ground state.", "The gap in r²SCAN is typically 20 to 30% too narrow, by our tests."], "caution": "Some of these results are doubtful; see the notes after them.", "structure": {"cell": {"a": 10.445, "b": 9.981, "c": 9.229}, "sites": [["Rb", "8b", 0.2141, 0.2411, 0], ["O", "4a", 0, 0.04, 0.9975], ["O", "4a", 0, 0.4546, 0.9498], ["H", "4a", 0, 0.0035, 0.4041], ["H", "4a", 0, 0.0331, 0.5663], ["Se", "4a", 0, 0.4876, 0.7785], ["Cl", "4a", 0, 0.2421, 0.7017], ["Cl", "4a", 0, 0.2654, 0.2897], ["Cl", "8b", 0.2376, 0.4955, 0.7492]], "relaxed_in": "r²SCAN", "starting_structure": "a measured one from the Crystallography Open Database"}, "values": {"gap_slope_with_pressure_meV_per_GPa": -84.3, "gap_slope_with_log_volume_eV": 1.29, "least_direct_gap_slope_with_log_volume_eV": 0.53, "hydrostatic_bulk_modulus_GPa": 15.3}, "ground_state": {"method": "r²SCAN", "program": "dft", "energy_above_hull_meV_per_atom": 0, "band_gap_eV": 3.13, "magnetic_order": "none"}, "notes_on_the_results": {"notes": ["With 2% less and more volume (steps of 0.02 in ln V), and the shape and atoms relaxed, the pressure changes by +0.33 and −0.28 GPa, which is a bulk modulus of 15.3 GPa. Each 1% of volume changes a by 0.41%, b by 0.24% and c by 0.35%.", "The r²SCAN gap changes by −25 meV when squeezed and by +26 meV when stretched, so dE/d ln V is 1.29 eV and dE/dP is −84.3 meV per GPa.", "The least direct gap changes by −10 meV when squeezed and by +11 meV when stretched, so its dE/d ln V is 0.53 eV and its dE/dP is −34.5 meV per GPa.", "A slope of under 1 eV in the volume is within the method's error, so even its sign is unsure."]}, "run_times": {"this_property": ["r²SCAN relaxation in a fixed cell, 8 runs (22 atoms, 96 k-points): from 19 s (2 steps) to 49 s (8 steps) on 16 vCPUs (AMD EPYC), summing to 4.4 min.", "r²SCAN single point with band energies, 3 runs (22 atoms, 32 k-points, bands at 27 k-points): 13 to 16 s each on 16 vCPUs (AMD EPYC), summing to 43 s.", "Together these used 82 vCPU-minutes."]}}